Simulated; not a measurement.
{"formula": "Y3PdO", "space_group": "Cmcm", "property": "relaxed structure and formation energy", "method": {"name": "r²SCAN", "program": "dft", "known_error": "On compounds other than oxides and halides in our tests, it missed measured formation enthalpies by 0.06 eV per atom and volumes by 1.6% on average. Its competing phases and elements may have used any of our builds. Put on one zero, their energies agreed within 0.13 meV per atom in nine of ten, but about one magnetic run in fifty ended in another state."}, "notes": ["A learned potential took the relaxation's first steps, and DFT finished it. No distortion of lower symmetry was looked for, except any that an order of spins or orbitals brings, so the crystal may be unstable against one.", "The hull is built from a list of measured and predicted phases of these elements, in the same method. Most of those were relaxed by a learned potential and then loosely by DFT, which in a few left the potential's cell as it was.", "In our tests the cohesive energies of 22 transition metals missed by 0.4 eV per atom on average, and a compound carries its elements' errors in proportion.", "The states at the Fermi level are averaged over about 0.1 eV.", "A label such as Y1 counts that element's sites, in the structure's order.", "The formation energy is relative to hcp Y (ferromagnetic in r²SCAN, unlike the real metal; the moments lower that metal by about 40 meV per Y atom), fcc Pd (ferromagnetic in r²SCAN, unlike the real metal; the moments lower that metal by about 10 meV per Pd atom) and O₂ molecules.", "Our list of phases has no other structure of this formula, so none was compared."], "caution": "Some of these results are doubtful; see the notes after them.", "structure": {"cell": {"a": 3.655, "b": 12.256, "c": 9.282}, "sites": [["Y", "4c", 0, 0.0625, 0.25], ["Y", "8f", 0, 0.3713, 0.0635], ["Pd", "4c", 0, 0.752, 0.25], ["O", "4a", 0, 0, 0]], "relaxed_in": "r²SCAN", "before_relaxation": {"source": "a calculated one from the Alexandria database", "space_group": "Cmcm", "cell": {"a": 3.675, "b": 12.334, "c": 9.3}, "sites": [["Y", "4c", 0, 0.0604, 0.25], ["Y", "8f", 0, 0.3701, 0.0621], ["Pd", "4c", 0, 0.7519, 0.25], ["O", "4a", 0, 0, 0]]}}, "values": {"formation_energy_eV_per_atom": -1.611, "energy_above_hull_meV_per_atom": 59, "cohesive_energy_eV_per_atom": 5.47, "band_gap_eV": 0.0, "states_at_fermi_level_per_eV_per_atom": 0.73, "unenhanced_sommerfeld_coefficient_mJ_per_K2_per_mol_of_atoms": 1.72, "density_g_per_cm3": 6.22, "volume_Å3_per_atom": 20.79, "magnetic_order": "none", "kind_of_order_is_decided_in_this_method": false, "list_of_orders": [{"order": "parallel spins", "energy_meV_per_magnetic_atom": 0}, {"order": "no moments", "energy_meV_per_magnetic_atom": 1.8}], "dimensions_of_bonding": 3, "is_polar": false, "nearest_neighbours_Å": {"Y–O": 2.44, "Y–Pd": 2.91}, "neighbours": {"Y1": "2 O at 2.44 Å (143° apart), 2 Pd at 2.96 Å and 10 Y (4 at 3.44, 4 at 3.53 and 2 at 3.66 Å)", "Y2": "2 O at 2.48 Å (95° apart), 3 Pd (2 at 2.91 and 1 at 3.28 Å) and 10 Y at 3.37 to 3.68 Å", "Pd": "8 Y (4 at 2.91, 2 at 2.96 and 2 at 3.28 Å)", "O": "6 Y (2 at 2.44 and 4 at 2.48 Å) [OY₆ octahedron, angles 85 to 95°]"}, "shortest_distances_of_other_pairs_Å": {"Pd–Pd": 3.66}, "lowest_mixture_of_other_formulas": [{"formula": "Y3Pd", "space_group": "Pnma", "share_of_atoms": 0.533, "formation_energy_eV_per_atom": -0.481, "structure_is_from": "the Materials Project"}, {"formula": "Y2O3", "space_group": "Ia-3", "share_of_atoms": 0.333, "formation_energy_eV_per_atom": -3.871, "structure_is_from": "the Materials Project"}, {"formula": "YPd", "space_group": "Cmcm", "share_of_atoms": 0.133, "formation_energy_eV_per_atom": -0.921, "structure_is_from": "the Materials Project"}], "energy_above_that_mixture_meV_per_atom": 59}, "notes_on_the_results": {"notes": ["The relaxed crystal is itself among the listed phases, one from Alexandria.", "The magnetic order is undecided, since the lowest states are too close to rank with confidence. One of them has a net moment of 0.8 μB per formula unit, and the values are for another.", "This is the lowest state found from two collinear starts. The list's distances and energies, per Y or Pd atom, are from rougher runs with fewer k-points, on the structure relaxed from parallel spins. With the two compared states relaxed and with the full k-points, this state lies 1.7 meV per Y or Pd atom below parallel spins."]}, "run_times": {"relaxation_and_ground_state": ["The learned potential PET-MAD, first guess at the structure, which DFT may not use (10 atoms): 14 s on 4 vCPUs (AMD EPYC).", "r²SCAN single point, 5 runs (10 atoms): from 11 s (160 k-points, light settings) to 32 s (160 k-points, spin-polarised, light settings) on 4 vCPUs (AMD EPYC), summing to 2.1 min.", "r²SCAN single point, 2 runs (10 atoms, 432 k-points, spin-polarised): 25 to 33 s each on 16 vCPUs (AMD EPYC).", "r²SCAN relaxation, 3 runs (10 atoms): from 13 s (432 k-points, 5 steps) to 37 s (180 k-points, spin-polarised, 6 steps) on 16 vCPUs (AMD EPYC), summing to 64 s.", "r²SCAN single point with band energies (10 atoms, 288 k-points, bands at 209 k-points): 14 s on 16 vCPUs (AMD EPYC).", "Together these used 46 vCPU-minutes."]}}